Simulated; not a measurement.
{"formula": "K2Mo9S11", "space_group": "R-3c", "property": "relaxed structure and formation energy", "method": {"name": "r²SCAN", "program": "dft", "known_error": "On compounds other than oxides and halides in our tests, it missed measured formation enthalpies by 0.06 eV per atom and volumes by 1.6% on average. Its competing phases and elements may have used any of our builds. Put on one zero, their energies agreed within 0.13 meV per atom in nine of ten, but about one magnetic run in fifty ended in another state."}, "notes": ["A learned potential took the relaxation's first steps, and DFT finished it. No distortion of lower symmetry was looked for, except any that an order of spins or orbitals brings, so the crystal may be unstable against one.", "The hull is built from a list of measured and predicted phases of these elements, in the same method. Most of those were relaxed by a learned potential and then loosely by DFT, which in a few left the potential's cell as it was.", "In our tests the cohesive energies of 22 transition metals missed by 0.4 eV per atom on average, and a compound carries its elements' errors in proportion.", "The states at the Fermi level are averaged over about 0.1 eV.", "A label such as Mo1 counts that element's sites, in the structure's order.", "The formation energy is relative to bcc K, bcc Mo and orthorhombic S₈.", "Our list of phases has no other structure of this formula, so none was compared."], "structure": {"cell": {"a": 9.345, "c": 35.977}, "sites": [["K", "12c", 0, 0, 0.0528], ["Mo", "18e", 0.1664, 0, 0.25], ["Mo", "36f", 0.0093, 0.1667, 0.8128], ["S", "12c", 0, 0, 0.1359], ["S", "18e", 0.6948, 0, 0.25], ["S", "36f", 0.0186, 0.3733, 0.8589]], "relaxed_in": "r²SCAN", "before_relaxation": {"source": "a measured one from the Crystallography Open Database", "space_group": "R-3c", "cell": {"a": 9.271, "c": 35.985}, "sites": [["K", "12c", 0, 0, 0.053], ["Mo", "18e", 0.1681, 0, 0.25], ["Mo", "36f", 0.0104, 0.1698, 0.8128], ["S", "12c", 0, 0, 0.136], ["S", "18e", 0.6928, 0, 0.25], ["S", "36f", 0.0159, 0.3732, 0.8589]]}}, "values": {"formation_energy_eV_per_atom": -0.919, "energy_above_hull_meV_per_atom": 16, "cohesive_energy_eV_per_atom": 4.78, "band_gap_eV": 0.0, "states_at_fermi_level_per_eV_per_atom": 0.42, "unenhanced_sommerfeld_coefficient_mJ_per_K2_per_mol_of_atoms": 0.98, "density_g_per_cm3": 4.74, "volume_Å3_per_atom": 20.61, "magnetic_order": "none", "dimensions_of_bonding": 3, "is_polar": false, "nearest_neighbours_Å": {"Mo–S": 2.39, "K–S": 2.99}, "neighbours": {"K": "7 S (1 at 2.99, 3 at 3.27 and 3 at 3.43 Å)", "Mo1": "4 S (2 at 2.45 and 2 at 2.47 Å) and 6 Mo (4 at 2.69 and 2 at 2.77 Å)", "Mo2": "5 S at 2.39 to 2.63 Å and 5 Mo (4 at 2.63 to 2.77 and 1 at 3.37 Å)", "S1": "3 Mo at 2.39 Å and 1 K at 2.99 Å", "S2": "4 Mo (2 at 2.47 and 2 at 2.63 Å) and 2 K at 3.43 Å", "S3": "4 Mo at 2.45 to 2.51 Å and 1 K at 3.27 Å"}, "shortest_distances_of_other_pairs_Å": {"K–K": 3.8}, "lowest_mixture_of_other_formulas": [{"formula": "KMo3S3", "space_group": "P6_3/m", "share_of_atoms": 0.636, "formation_energy_eV_per_atom": -0.946, "structure_is_from": "the Materials Project"}, {"formula": "MoS2", "space_group": "P6_3/mmc", "share_of_atoms": 0.341, "formation_energy_eV_per_atom": -0.977, "structure_is_from": "the Materials Project"}, {"formula": "Mo", "share_of_atoms": 0.023}], "energy_above_that_mixture_meV_per_atom": 16}, "measured": ["Measured at 293 K: a = 9.271 Å and c = 35.985 Å (Picard et al., Inorganic Chemistry, 1999; COD 4322277). The relaxed volume is 1.6% larger. In the measured cell, the relaxed fractional coordinates put every atom within 0.03 Å of its measured place.", "Measured: volume 20.29 Å³/atom (293 K, diffraction)."], "notes_on_the_results": {"notes": ["Through its 4 S, Mo1 shares edges with 4 Mo, and corners with 4 Mo (Mo–S–Mo 66 to 137°). Through its 5 S, Mo2 shares edges with 5 Mo, and corners with 4 Mo (Mo–S–Mo 119 to 137°). That count leaves out K.", "The relaxed crystal is itself among the listed phases, one from the Materials Project, and the Materials Project or the COD lists a sample in its space group.", "No lower state came from starting with parallel or opposed spins."]}, "run_times": {"relaxation_and_ground_state": ["The learned potential PET-MAD, first guess at the structure, which DFT may not use (44 atoms): 18 s on 4 vCPUs (AMD EPYC).", "r²SCAN single point, 15 runs: from 7 s (44 atoms, 48 k-points, light settings) to 48 s (44 atoms, 49 k-points, spin-polarised, light settings) on 16 vCPUs, summing to 4.6 min.", "r²SCAN relaxation (44 atoms, 49 k-points, 7 steps): 16 s on 16 vCPUs (AMD EPYC).", "r²SCAN single point with band energies (44 atoms, 108 k-points, bands at 48 k-points): 56 s on 16 vCPUs (Intel Xeon).", "Together these used 94 vCPU-minutes."]}}